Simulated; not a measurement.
{"formula": "K2CdZrO4", "space_group": "P2/m", "property": "orbital make-up of the electronic states", "method": {"name": "r²SCAN, with Löwdin's projections of the states", "program": "our DFT code", "known_error": "In our tests on 61 crystals, our DFT code and VASP agreed within 0.05 eV on a centre and 1 point on a share nine times in ten, but another choice of orbitals often changes a share by 10 to 60% of itself, and typically moves a centre by 0.1 eV, or by 0.3 for an early metal's d and 0.7 for a metal's p."}, "notes": ["Our DFT code projects the states on free atoms' orbitals, made orthogonal by Löwdin's method, and our own script averages over energy, so counts and shares are approximate.", "A shell's centre is the mean energy of the middle 80% of its filled states, over all its element's atoms, and its marks are the means around their 10% and 90% points. Its count includes its share of the bonds, so a formally empty shell has one too.", "What a shell has below the lowest energy that is counted, as in the 2s bands of N, O and F, is left out, so its count can be short.", "In our tests against measurement (in arXiv:1505.05245 and arXiv:2007.11150), r²SCAN put the d states of Zn and Cd 1.6 to 3.2 eV too high.", "Energies are from the valence-band top, and states are counted down to −12 eV, or −17 for K 3p and Cd 4d. A shell may have gaps between its marks, so its centre is a mean and needn't be a level. Weight in a distant band can pull a mark far out, and the centre too.", "The shares of the highest filled and the lowest empty state are means over any states that are degenerate with them. Those within 0.3 eV can differ, since a flatter band nearby can outweigh that state.", "The remaining notes are on the crystal's structure and ground state.", "The gap in r²SCAN is typically 20 to 30% too narrow, by our tests."], "caution": "Some of these results are doubtful; see the notes after them.", "values": {"filled_shells": {"K 3p": {"electrons_per_atom": 5.9, "centre_eV": -12.92, "lower_mark_eV": -13.6, "upper_mark_eV": -12.2}, "Cd 4d": {"electrons_per_atom": 9.9, "centre_eV": -6.68, "lower_mark_eV": -6.9, "upper_mark_eV": -5.5}, "Zr 4d": {"electrons_per_atom": 1.8, "centre_eV": -3.19, "lower_mark_eV": -4.1, "upper_mark_eV": -1.7}, "O 2p": {"electrons_per_atom": 5.1, "centre_eV": -2.08, "lower_mark_eV": -3.8, "upper_mark_eV": -0.7}}, "shares_within_0.3_eV_of_the_valence_band_top_percent": {"O 2p": 87, "Cd 4d": 9, "Zr 4d": 2, "the rest": 2}, "shares_within_0.3_eV_of_the_conduction_band_bottom_percent": {"O 2p": 9, "Zr 4d": 7, "the rest": 84}, "shares_of_the_highest_filled_state_percent": {"O 2p": 90, "Cd 4d": 9, "the rest": 1}, "shares_of_the_lowest_empty_state_percent": {"O 2p": 6, "Zr 4d": 5, "the rest": 89}}, "structure": {"cell": {"a": 5.894, "b": 3.304, "c": 6.464, "beta": 108.71}, "sites": [["K", "1a", 0, 0, 0], ["K", "1e", 0.5, 0.5, 0], ["Cd", "1f", 0, 0.5, 0.5], ["Zr", "1g", 0.5, 0, 0.5], ["O", "2m", 0.2592, 0, 0.6814], ["O", "2n", 0.3022, 0.5, 0.3098]], "relaxed_in": "r²SCAN", "starting_structure": "a calculated one from the Alexandria database"}, "ground_state": {"method": "r²SCAN", "program": "our DFT code", "energy_above_hull_meV_per_atom": 14, "magnetic_order": "none"}, "notes_on_the_results": {"notes": ["The highest energy at which K 3p holds most of the states is −12.16 eV, and the next band begins 5.10 eV above that.", "The rest of the states lies in shells that aren't named, such as most elements' outer s, or in no orbital, as between the atoms. At the conduction-band bottom it is so large that the named shells are a poor description. Most metals' empty p shells aren't projected on, so their neighbours' counts and shares take in part of that weight."]}, "run_times": {"this_property": ["Our DFT code, r²SCAN single point with density of states (8 atoms, 160 k-points, 1,530-point k-mesh for the density of states): 11 s on 16 vCPUs (Intel Xeon)."]}}